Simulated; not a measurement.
{"formula": "ZrAu3", "space_group": "Pmmn", "property": "surface energy and work function", "of": {"face": "(0 1 0)", "termination": "half a plane of Au, with ZrAu at 1.53 Å beneath it as cut"}, "method": {"name": "r²SCAN on a slab", "program": "dft", "known_error": "In our r²SCAN tests, work functions were 0.2 eV too low on average and up to 0.7 (37 faces of 16 crystals), and five elements' mean surface energies within 21% of measurement; compounds' are untested."}, "notes": ["The surface stress is rough: in our test on one face of a metal, it went from 0.8 to 1.9 N/m with the mesh and the thickness.", "The cut leaves half of one plane on each side, and a face that ends in a whole plane can have very different values.", "The cut breaks 25.2 Au–Au (2.87 to 3.10 Å) and 25.2 Zr–Au (2.90 to 3.06 Å) bonds per nm², for the two new faces together.", "The slab is bare and stoichiometric. A learned potential (PET-OMat) chose its cut and starting positions, from which r²SCAN relaxed it. A reconstruction may have been missed, and no other thickness was tried.", "The values leave out spin–orbit coupling."], "values": {"surface_energy_J_per_m2": 1.36, "work_function_eV": 4.59, "tensile_surface_stress_averaged_over_directions_N_per_m": 0.8, "outer_atoms_move_out_from_slab_middle_A": {"Au": {"least": -0.15, "greatest": 0.01}}}, "structure": {"origin_choice": 2, "cell": {"a": 4.841, "b": 6.129, "c": 4.923}, "sites": [["Zr", "2a", 0.25, 0.25, 0.1612], ["Au", "2b", 0.25, 0.75, 0.16], ["Au", "4e", 0.25, 0.5032, 0.6646]], "relaxed_in": "r²SCAN", "starting_structure": "a calculated one from the Materials Project", "slab": {"atoms": 48, "thickness_A": 18.4, "surface_cell": {"a": 4.84, "b": 9.85, "gamma": 90.0}}}, "ground_state": {"method": "r²SCAN", "program": "dft", "energy_above_hull_meV_per_atom": 0, "magnetic_order": "none"}, "notes_on_the_results": {"notes": ["Another cut of this face gives 1.5 J/m², as the mean of its two sides.", "Another cut of this face gives 1.4 J/m²."]}, "run_times": {"this_property": ["The learned potential PET-OMat, first guess at the structure, which DFT may not use (8 atoms): 15 s on 4 vCPUs (AMD EPYC).", "The learned potential PET-OMat, screening and relaxations of candidate slabs, 3 runs (at most 112 atoms): from 54 s (1 face) to 2.0 min (13 faces) on 16 vCPUs (AMD EPYC), summing to 4.0 min.", "r²SCAN relaxation in a fixed cell, 5 runs (cell with vacuum): from 59 s (24 atoms, 48 k-points, 4 steps) to 3.0 min (48 atoms, 32 k-points, 5 steps) on 16 vCPUs (AMD EPYC), summing to 8.6 min.", "r²SCAN single point, 9 runs: from 15 s (8 atoms, 1,512 k-points) to 3.1 min (48 atoms, 72 k-points, cell with vacuum) on 16 vCPUs (AMD EPYC), summing to 9.4 min.", "Together these used 5.9 vCPU-hours.", "These runs were for 5 cuts of its faces together."]}}